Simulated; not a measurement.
{"formula": "Ba3Mo2O2(PO4)4", "space_group": "P-1", "property": "refractive index and optical absorption", "method": {"name": "r²SCAN+U by independent particles, moved to HSE06's gap, without excitons, local fields, phonons or spin–orbit coupling", "program": "dft", "known_error": "We have no test on magnets, and in our tests on 54 other crystals with direct gaps over 1.2 eV, it missed the refractive index measured below the gap by 3% on average."}, "notes": ["In a magnet one shift for all transitions is crude, and those within an ion's own shell, which colour many such crystals, are missing.", "The onsets share the error of HSE06's gap. In our one test on a magnet of a 4d or 5d metal HSE06's gap was about 2 eV wider than the measured one, and in 44 magnetic insulators of 3d metals it missed by 0.7 eV on average.", "Coordinates of k are in the reciprocal axes of the conventional cell.", "The remaining notes are on the crystal's structure and ground state.", "The gap in r²SCAN+U may be too narrow, but a U on Mo or W can also open a gap in a crystal that is really a metal.", "r²SCAN+U can choose the wrong magnetic order, or give one to a crystal that really has none.", "A U can give moments to a compound with one d electron that really has none, as it does the metal SrVO₃, and VO₂, whose ions really pair."], "caution": "Some of these results are doubtful; see the notes after them.", "values": {"refractive_index_at_long_wavelengths": 1.81, "electronic_permittivity": 3.28, "refractive_index_at_589_nm": 1.85, "refractive_index_at_589_nm_by_polarisation": {"at 22° from a": 1.8, "at 16° from c": 1.83, "at 7° from b": 1.93}, "birefringence_at_long_wavelengths": 0.117, "birefringence_at_589_nm": 0.129, "abbe_number": 26, "onset_of_direct_absorption_at_1_per_μm_eV": 3.06, "onset_above_band_gap_eV": 0.25, "onset_of_direct_absorption_at_10_per_μm_eV": 4.37, "direct_absorption_at_589_nm_per_μm": 0, "efficiency_of_an_ideal_solar_cell_0.5_μm_thick_by_direct_absorption_percent": 2.2}, "structure": {"cell": {"a": 4.841, "b": 9.247, "c": 17.949, "alpha": 88.02, "beta": 88.24, "gamma": 78.39}, "sites": [["Ba", "2i", 0.0387, 0.41, 0.3471], ["Ba", "2i", 0.2781, 0.9959, 0.7491], ["Ba", "2i", 0.403, 0.5951, 0.1455], ["Mo", "2i", 0.1947, 0.2351, 0.5525], ["Mo", "2i", 0.3304, 0.7731, 0.9482], ["P", "2i", 0.1305, 0.2635, 0.178], ["P", "2i", 0.1976, 0.1539, 0.9307], ["P", "2i", 0.2595, 0.8595, 0.5651], ["P", "2i", 0.3672, 0.7119, 0.3207], ["O", "2i", -0.006, 0.7995, 0.5426], ["O", "2i", 0.0069, 0.8244, 0.877], ["O", "2i", 0.0193, 0.5768, 0.8125], ["O", "2i", 0.112, 0.8423, 0.0425], ["O", "2i", 0.158, 0.0184, 0.5911], ["O", "2i", 0.1574, 0.176, 0.2522], ["O", "2i", 0.1719, 0.6981, 0.3892], ["O", "2i", 0.192, 0.2334, 0.855], ["O", "2i", 0.2287, 0.412, 0.5342], ["O", "2i", 0.2318, 0.8146, 0.2584], ["O", "2i", 0.2955, 0.5951, 0.963], ["O", "2i", 0.3334, 0.2388, 0.9874], ["O", "2i", 0.3536, 0.9937, 0.9243], ["O", "2i", 0.3763, 0.2252, 0.6537], ["O", "2i", 0.3968, 0.7611, 0.6285], ["O", "2i", 0.438, 0.2664, 0.1481], ["O", "2i", 0.4438, 0.8616, 0.4942], ["O", "2i", 0.4729, 0.5545, 0.2935]], "relaxed_in": "r²SCAN+U (U = 2.7 eV on Mo)", "starting_structure": "a calculated one from the Materials Project"}, "ground_state": {"method": "r²SCAN+U", "program": "dft", "energy_above_hull_meV_per_atom": 0, "magnetic_order": "ferromagnetic", "kind_of_order_is_decided_in_this_method": false}, "notes_on_the_results": {"notes": ["Every transition is moved up by 0.56 eV, which makes the least direct gap 2.83 eV, as in HSE06. That is also its band gap, to within 0.02 eV.", "The transition across r²SCAN+U's least direct gap, at a point near k = (−0.42, 0.13, 0.22), is forbidden or nearly so: its Kane energy 2|p|²/m is under 0.01 eV. The first transition at that point whose mean Kane energy is 1 eV or more lies 2.27 eV higher.", "Some polarisation reaches 1 per μm at 3.02 eV, but from 3.38 to 4.00 eV none does, and only at 4.13 eV do they all. The first polarisation lies at 47° from b and the last at 48° from a, 12° apart. In between, the strongest absorption falls back to 0.00 per μm, at 3.86 eV.", "Up to 10 eV, the mean ε₂, smoothed, has peaks of 0.12 at 3.2 eV, 1.7 at 5.5 eV, 1.8 at 7.2 eV and 3.2 at 9.3 eV.", "Sunlight (AM1.5G) offers 3.0 mA/cm² above the band gap of 2.81 eV, of which a film 500 nm thick on a mirror, with no reflection at its front, absorbs 1.0. With only the radiative loss of a perfect absorber with that gap, a film's efficiency would be 2.2%.", "A weaker band lies below the main absorption, and the onset at 1 per μm may be either's.", "HSE06 can hold up moments and open a false gap in a compound of a 4d or 5d metal that is really a metal, as many ruthenates and molybdates are.", "The remaining notes are on the crystal's structure and ground state.", "The magnetic order is undecided, since the lowest states are too close to rank with confidence."]}, "run_times": {"this_property": ["HSE06 single point with band energies (54 atoms, 15 k-points, bands at 9 k-points, spin-polarised): 2.2 min on 32 vCPUs (AMD EPYC).", "r²SCAN+U single point with independent-particle optics, 2 runs (54 atoms, 56 k-points, spin-polarised): 3.4 min (1 k-point for the optics, 127 empty bands) and 1.7 h (215 empty bands) on 16 vCPUs (AMD EPYC).", "Together these used 29 vCPU-hours."]}}